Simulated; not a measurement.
{"formula": "CdSn2O2BrCl", "space_group": "Cm", "property": "refractive index and optical absorption", "method": {"name": "r²SCAN+rVV10 by independent particles, moved to HSE06's gap, without excitons, local fields, phonons or spin–orbit coupling", "program": "dft", "known_error": "In our tests on 54 crystals with direct gaps over 1.2 eV, it missed the refractive index measured below the gap by 3% on average, while Abbe numbers were about a quarter too high, and absorption near the edge was often only half the measured."}, "notes": ["Local fields would lower the index and the absorption most for light polarised perpendicular to its layers. In our tests on four layered semiconductors, that index less the one within the layers was 0.2 to 0.6 too high, so a large birefringence may be half the real one, and a small one many times too small or of the wrong sign.", "The onsets share the error of HSE06's gap. In our tests on 31 oxides and halides of Zn, Cd, Ga, In, Ge, Sn or Sb, HSE06's gap was nearly always narrower than the measured one, by 0.55 eV on average.", "Coordinates of k are in the reciprocal axes of the conventional cell.", "The remaining notes are on the crystal's structure and ground state.", "The gap of an oxide of Zn, Cd, In or tetravalent Sn in r²SCAN+rVV10 is often half the real one."], "structure": {"cell": {"a": 12.541, "b": 3.683, "c": 8.18, "beta": 126.27}, "sites": [["Cd", "2a", 0, 0, 0], ["Sn", "2a", 0.1789, 0, 0.7738], ["Sn", "2a", 0.818, 0, 0.2153], ["O", "2a", 0.1997, 0, 0.0573], ["O", "2a", 0.7975, 0, 0.9346], ["Br", "2a", 0.4114, 0, 0.6929], ["Cl", "2a", 0.5767, 0, 0.277]], "relaxed_in": "r²SCAN+rVV10", "starting_structure": "a calculated one from the Open Quantum Materials Database"}, "values": {"refractive_index_at_long_wavelengths": 2.2, "electronic_permittivity": 4.82, "refractive_index_at_589_nm": 2.31, "refractive_index_at_589_nm_by_polarisation": {"perpendicular to the ab plane": 2.22, "along b": 2.31, "along a": 2.39}, "birefringence_at_long_wavelengths": 0.119, "birefringence_at_589_nm": 0.168, "abbe_number": 13, "onset_of_direct_absorption_at_1_per_μm_eV": 2.99, "onset_above_band_gap_eV": 0.15, "onset_of_direct_absorption_at_10_per_μm_eV": 3.8, "direct_absorption_at_589_nm_per_μm": 0, "efficiency_of_an_ideal_solar_cell_0.5_μm_thick_by_direct_absorption_percent": 4.3}, "ground_state": {"method": "r²SCAN+rVV10", "program": "dft", "energy_above_hull_meV_per_atom": 60, "magnetic_order": "none"}, "notes_on_the_results": {"notes": ["Every transition is moved up by 0.52 eV, which makes the least direct gap 2.98 eV, as in HSE06. The band gap in HSE06 is 2.84 eV, and without phonons nothing is absorbed between the two.", "The transition across r²SCAN+rVV10's least direct gap, at a point near k = (0.94, 0, −0.55), is allowed: its Kane energy 2|p|²/m is 1.28 eV, as a mean over polarisations.", "Some polarisation reaches 1 per μm at 2.98 eV, and at 3.68 eV all of them do, a spread of 0.70 eV. The first polarisation lies nearly perpendicular to the bc plane and the last along b, 90° apart.", "Up to 10 eV, the mean ε₂, smoothed by 0.1 eV, has peaks of 6.3 at 4.7 eV, 5.4 at 5.8 eV and 5.6 at 6.4 eV.", "Sunlight (AM1.5G) offers 2.8 mA/cm² above the band gap of 2.84 eV, of which a film 500 nm thick on a mirror, with no reflection at its front, absorbs 1.8 by direct transitions. With only the radiative loss of a perfect absorber with that gap, a film's efficiency would be 4.3%."]}, "run_times": {"this_property": ["HSE06 single point with band energies (7 atoms, 72 k-points, bands at 5 k-points): 33 s on 16 vCPUs (Intel Xeon).", "r²SCAN+rVV10 single point with independent-particle optics (7 atoms, 120 k-points, 60-point k-mesh for the optics, 67 bands, k·p interpolation between the k-points): 43 s on 4 vCPUs (Intel Xeon).", "r²SCAN+rVV10 single point with independent-particle optics (7 atoms, 120 k-points, 1 k-point for the optics, 13 empty bands): 39 s on 4 vCPUs (Intel Xeon).", "Together these used 14 vCPU-minutes."]}}